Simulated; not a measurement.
{"formula": "BrCl", "space_group": "Cmcm", "property": "Seebeck coefficient against doping and temperature", "of": {"carriers": "electrons"}, "method": {"name": "Boltzmann equation at a constant relaxation time, on HSE06's bands with spin–orbit coupling, as our own script fitted them to its levels and r²SCAN's", "program": "The DFT code and BoltzTraP2 26.3.1", "known_error": "In our only tests with gaps over 1 eV in r²SCAN, on three oxides and TiCoSb, whose gaps reach 2.2 eV, it fell short of all 14 measured coefficients, typically by a third."}, "notes": ["BoltzTraP2 interpolated the bands from 568 k-points that symmetry leaves distinct, and misses further points near the edges by about 1 meV.", "Each mass is that of one parabolic band with as many electrons and the same conductivity or Seebeck coefficient.", "The values without an axis are for grains of all orientations side by side.", "While one sign of carrier conducts, the coefficient depends on how the relaxation time changes with energy, and not on its length. The second set of values has scattering in proportion to the density of states, which in doped crystals missed measurements by more, nearly always falling short, and sometimes had the wrong sign.", "Doping only moves the Fermi level in the static crystal's bands, which is crude at 10²¹ per cm³. Phonon drag and polarons are left out, and whether the crystal can be so doped or so heated isn't calculated.", "The remaining notes are on the crystal's structure and ground state.", "The gap of a halide in r²SCAN+rVV10 is typically 25 to 35% too narrow, by our tests."], "caution": "Some of these results are doubtful; see the notes after them.", "structure": {"cell": {"a": 6.391, "b": 4.568, "c": 7.703}, "sites": [["Br", "4a", 0, 0, 0], ["Cl", "4c", 0, 0.3131, 0.25]], "relaxed_in": "r²SCAN+rVV10", "starting_structure": "a calculated one from the Materials Project"}, "values": {"net_doping_per_cm3": [1e+18, 1e+19, 1e+20, 1e+21], "seebeck_coefficient_microvolt_per_K": {"300 K": [-679, -481, -292, -146], "600 K": [-802, -603, -406, -220], "900 K": [-846, -647, -449, -254]}, "seebeck_coefficient_with_scattering_by_density_of_states_microvolt_per_K": {"300 K": [-574, -377, -187, -54], "600 K": [-723, -525, -330, -168], "900 K": [-805, -607, -411, -229]}, "seebeck_coefficient_by_axis_microvolt_per_K": {"a": {"300 K": [-662, -465, -274, -112], "600 K": [-752, -554, -356, -163], "900 K": [-789, -591, -392, -195]}, "b": {"300 K": [-695, -498, -308, -159], "600 K": [-808, -610, -413, -222], "900 K": [-839, -641, -443, -244]}, "c": {"300 K": [-671, -474, -285, -141], "600 K": [-803, -605, -408, -224], "900 K": [-855, -657, -459, -265]}}, "conductivity_over_relaxation_time_1e18_per_ohm_m_s": {"300 K": [0.015, 0.15, 1.5, 12], "600 K": [0.011, 0.11, 1.0, 9.7], "900 K": [0.0092, 0.092, 0.92, 8.8]}, "conductivity_over_relaxation_time_by_axis_1e18_per_ohm_m_s": {"a": {"300 K": [0.0041, 0.041, 0.39, 2.8], "600 K": [0.0022, 0.022, 0.21, 1.8], "900 K": [0.0015, 0.015, 0.14, 1.3]}, "b": {"300 K": [0.015, 0.15, 1.5, 13], "600 K": [0.012, 0.12, 1.2, 11], "900 K": [0.01, 0.1, 1.0, 10]}, "c": {"300 K": [0.026, 0.26, 2.5, 19], "600 K": [0.018, 0.18, 1.7, 16], "900 K": [0.016, 0.16, 1.6, 15]}}, "fermi_level_above_the_conduction_band_bottom_eV": {"300 K": [-0.13, -0.07, -0.01, 0.07], "600 K": [-0.35, -0.23, -0.11, 0.02], "900 K": [-0.58, -0.4, -0.22, -0.03]}, "conductivity_mass_in_electron_masses": {"300 K": [1.9, 1.9, 1.9, 2.4], "600 K": [2.7, 2.7, 2.7, 2.9], "900 K": [3.1, 3.1, 3.1, 3.2]}, "seebeck_mass_in_electron_masses": {"300 K": [4.2, 4.2, 4.4, 5.8], "600 K": [5.4, 5.4, 5.5, 5.7], "900 K": [5.1, 5.1, 5.1, 5.0]}, "highest_power_factor_over_relaxation_time_1e10_W_per_m_K2_s": {"300 K": 24, "600 K": 47, "900 K": 57}, "doping_at_that_power_factor_per_cm3": {"300 K": 1e+21, "600 K": 1e+21, "900 K": 1e+21}, "seebeck_coefficient_at_that_power_factor_microvolt_per_K": {"300 K": -146, "600 K": -220, "900 K": -254}, "gap_of_these_bands_eV": 2.94}, "ground_state": {"method": "r²SCAN+rVV10", "program": "dft", "energy_above_hull_meV_per_atom": 0, "magnetic_order": "none"}, "notes_on_the_results": {"notes": ["The bands are r²SCAN's, corrected by a fit to HSE06's own levels at 84 k-points. Near the edges the fit misses a point that is left out of it by about 8 meV, on average.", "The bands have a gap of 2.94 eV, against a gap of 1.96 eV in r²SCAN with spin–orbit coupling.", "Within 0.3 eV of their bottom, the conduction bands have minima at a point near k = (1, 0, 0.35) (2 valleys) and at a point near k = (0, 0.21, 0) (2 valleys, 0.05 eV higher). Here k is in the reciprocal axes of the conventional cell. Valleys with a barrier of under 15 meV between them count as one.", "The highest power factor is sought among the dopings of 10¹⁷ to 10²¹ per cm³ that give the coefficient the carriers' own sign, and leave the Fermi level within 0.5 eV of the gap. At 300, 600 and 900 K it is still rising at one of those limits.", "The remaining notes are on the crystal's structure and ground state.", "The crystal's relaxation began in space group Cmc2_1 with 4 atoms in the primitive cell, and ended within 0.03 Å of the higher symmetry of space group Cmcm."]}, "run_times": {"this_property": ["r²SCAN single point, 2 runs (4 atoms): 7 s (96 k-points) and 10 s (336 k-points) on 4 vCPUs (AMD EPYC).", "r²SCAN single point with band energies, 3 runs (4 atoms, 96 k-points): from 7 s (bands at 23 k-points) to 11 s (bands at 123 k-points) on 4 vCPUs (AMD EPYC), summing to 25 s.", "r²SCAN+SOC single point with band energies, 4 runs (4 atoms, 96 k-points): from 7 s (bands at 70 k-points) to 14 s (bands at 282 k-points) on 16 vCPUs (AMD EPYC), summing to 36 s.", "r²SCAN+SOC single point with band energies, 4 runs (4 atoms, 96 k-points): from 12 s (bands at 17 k-points) to 15 s (bands at 16 k-points) on 4 vCPUs, summing to 54 s.", "Gaussian-process model of a hybrid's correction to the bands, 4 runs: 2 to 3 s each on 4 vCPUs (AMD EPYC), summing to 9 s.", "HSE06+SOC single point with band energies, 3 runs (4 atoms, 63 k-points, light settings): from 30 s (bands at 20 k-points) to 37 s (bands at 28 k-points) on 16 vCPUs (AMD EPYC), summing to 98 s.", "BoltzTraP2, band interpolation and Boltzmann transport (4 atoms, 6 bands, 568 irreducible k-points): 30 s on 4 vCPUs (AMD EPYC).", "BoltzTraP2, band interpolation and search for valleys (4 atoms, 6 bands, 568 irreducible k-points): 26 s on 4 vCPUs (AMD EPYC).", "Together these used 46 vCPU-minutes."]}}